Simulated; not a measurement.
{"formula": "Ba2OSe", "space_group": "P4/nmm", "property": "band gap under pressure", "method": {"name": "r²SCAN+rVV10, from cells of slightly less and more volume with the shape and atoms relaxed, at 0 K", "program": "dft", "known_error": "In our tests of r²SCAN on nine mostly stiff crystals without moments, the gap's dE/d ln V was on average 1.0 eV from the measured one and its dE/dP 7 meV per GPa, though a soft crystal's error per GPa can be many times that."}, "notes": ["The remaining notes are on the crystal's structure and ground state.", "The gap in r²SCAN+rVV10 is typically 20 to 30% too narrow, by our tests."], "caution": "Some of these results are doubtful; see the notes after them.", "structure": {"origin_choice": 2, "cell": {"a": 4.903, "c": 9.677}, "sites": [["Ba", "2a", 0.75, 0.25, 0], ["Ba", "2c", 0.25, 0.25, 0.3445], ["O", "2c", 0.25, 0.25, 0.0948], ["Se", "2c", 0.25, 0.25, 0.6996]], "relaxed_in": "r²SCAN+rVV10", "starting_structure": "a calculated one from the Alexandria database"}, "values": {"gap_slope_with_pressure_meV_per_GPa": -55.2, "gap_slope_with_log_volume_eV": 2.44, "least_direct_gap_slope_with_log_volume_eV": 2.16, "hydrostatic_bulk_modulus_GPa": 44.1}, "ground_state": {"method": "r²SCAN+rVV10", "program": "dft", "energy_above_hull_meV_per_atom": 29, "band_gap_eV": 2.4, "magnetic_order": "none"}, "notes_on_the_results": {"notes": ["With 2% less and more volume (steps of 0.02 in ln V), and the shape and atoms relaxed, the pressure changes by +0.92 and −0.85 GPa, which is a bulk modulus of 44.1 GPa. Each 1% of volume changes a by 0.31% and c by 0.38%.", "The r²SCAN+rVV10 gap changes by −51 meV when squeezed and by +46 meV when stretched, so dE/d ln V is 2.44 eV and dE/dP is −55.2 meV per GPa.", "The least direct gap changes by −46 meV when squeezed and by +40 meV when stretched, so its dE/d ln V is 2.16 eV and its dE/dP is −48.9 meV per GPa.", "In this method a strain lowers the structure's energy, so it is mechanically unstable, and these results are for it with its symmetry kept."]}, "run_times": {"this_property": ["r²SCAN+rVV10 relaxation in a fixed cell, 5 runs (8 atoms, 192 k-points): from 6 s (1 step) to 13 s (5 steps) on 16 vCPUs (AMD EPYC), summing to 48 s.", "r²SCAN+rVV10 single point with band energies, 3 runs (8 atoms, 75 k-points, bands at 24 k-points): 11 s each on 4 vCPUs (AMD EPYC), summing to 33 s.", "Together these used 15 vCPU-minutes."]}}